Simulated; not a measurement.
{"formula": "SrYIrO6", "space_group": "P-31c", "property": "magnetic ground state among collinear orders", "method": {"name": "r²SCAN", "program": "The DFT code, and the DFT code for spin–orbit coupling, in r²SCAN's locally collinear form", "known_error": "On oxides and halides that come out as metals without a U in our tests, it told rightly whether a magnet has a net moment or is an antiferromagnet in 25 of 44, and gave moments to 32 of 38 that have no magnetic order. Its competing phases and elements may have used any of our builds. Put on one zero, their energies agreed within 0.13 meV per atom in nine of ten, but about one magnetic run in fifty ended in another state."}, "notes": ["The moments are spins alone, and a site's is that within a sphere whose radius is about 0.4 of its atom's shortest bond. That holds only a third to three quarters of a 4d or 5d ion's spin.", "The values with spin–orbit coupling rest on a further run, with no atom moved and the spins started along c. All the others leave it out.", "The polarisation is averaged over about 0.1 eV.", "Without a U, r²SCAN can turn an insulating oxide or halide with moments into a metal.", "The magnetic orders were compared without spin–orbit coupling, which is strong on Ir, and can change which is lowest.", "r²SCAN can give a metal moments that are too large, or that the real one lacks, and can choose the wrong order."], "caution": "Some of these results are doubtful; see the notes after them.", "structure": {"cell": {"a": 5.551, "c": 10.167}, "sites": [["Sr", "2b", 0, 0, 0], ["Y", "2c", "1/3", "2/3", 0.25], ["Ir", "2d", "2/3", "1/3", 0.25], ["O", "12i", 0.0463, 0.3907, 0.644]], "relaxed_in": "r²SCAN", "starting_structure": "a calculated one from the Alexandria database"}, "values": {"magnetic_order": "ferromagnetic", "kind_of_order_is_decided_in_this_method": true, "net_moment_μB_per_formula_unit": 2.0, "magnetisation_T": 0.17, "site_moments_μB": {"Ir": 0.78, "O": 0.12}, "spin_polarisation_at_fermi_level_percent": 100, "whole_band_gap_of_the_insulating_spin_eV": 1.0, "with_spin_orbit": {"sizes_of_spin_moments_μB": {"Ir": 0.71}, "net_spin_moment_μB_per_formula_unit": 1.81}, "without_it_on_the_same_k_points": {"sizes_of_spin_moments_μB": {"Ir": 0.79}, "net_spin_moment_μB_per_formula_unit": 2.0}, "list_of_orders": [{"order": "parallel spins", "energy_meV_per_magnetic_atom": 0}, {"order": "spins opposed in none of the Ir–Ir pairs at 5.55 Å and half at 6.01 Å", "energy_meV_per_magnetic_atom": 15.1}, {"order": "spins opposed in 2/3 of the Ir–Ir pairs at 5.55 Å and 1/3 at 6.01 Å", "energy_meV_per_magnetic_atom": 19.0}, {"order": "spins opposed in 2/3 of the Ir–Ir pairs at 5.55 Å and half at 6.01 Å", "energy_meV_per_magnetic_atom": 26}]}, "ground_state": {"method": "r²SCAN", "program": "The DFT code, and the DFT code for spin–orbit coupling, in r²SCAN's locally collinear form", "energy_above_hull_meV_per_atom": 116}, "notes_on_the_results": {"notes": ["By their coarse meshes of k-points, the list's energies can be several meV off.", "This is the lowest state found from nine collinear starts. The list's distances and energies, per Ir, are from rougher runs with fewer k-points, on the structure relaxed from parallel spins. With the full k-points, and relaxed only where that promised a gain, the best other state lies 14.8 meV per Ir higher. The list leaves out further states, from +27 up.", "The Ir ions lie on a symmetry axis and, by a rough count from the net moment, may have their d level partly filled. Uniform strains that split it led to no clearly lower state, but no run started from a Jahn–Teller distortion that alternates from ion to ion. So r²SCAN could have missed a gap that needs such a distortion, or an order of the orbitals or charges.", "It is a half-metal, with its gap in the minority spin.", "With spin–orbit coupling, Ir's spin density can point many ways within each atom, and r²SCAN has no unique form for that. The run with it takes the locally collinear form, which follows the spin's direction at each point. The gap and Ir's spin can depend strongly on that choice, and on the code. The projected form, which is the DFT code's default and takes only the spin along one axis, tends to give narrower gaps, and the multicollinear form wider ones. None is known to be the most accurate.", "The integral of the spin density's size, whatever its direction, is 1.91 μB per formula unit with the coupling and 2.08 without it."]}}